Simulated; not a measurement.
{"formula": "CdNi4O8", "space_group": "R-3m", "property": "effective masses", "method": {"name": "r²SCAN+U without spin–orbit coupling or phonons, as the bare bands' conductivity masses, averaged over each edge's carriers at 300 K", "program": "The DFT code and BoltzTraP2 26.3.1", "known_error": "We have no test on magnets, whose masses depend strongly on the functional and the U."}, "notes": ["A carrier's mass is the harmonic mean over directions.", "The distance to the next band is the least at one k-point, among the states within 0.1 eV of the edge.", "The masses are averaged over magnetic domains.", "The moments are held in their order, which a real crystal may have lost at 300 K. Another order, even of nearly the same energy, can halve or double a heavy mass.", "These masses can depend strongly on the U, and with the same U two codes differed by a quarter in one of our tests. Real carriers in such a crystal may hop as small polarons, which are left out.", "The remaining notes are on the crystal's structure and ground state.", "In our tests on oxides of divalent Mn or Ni, the gap in r²SCAN with a U was mostly too narrow, by up to 1.8 eV.", "r²SCAN+U can choose the wrong magnetic order, or give one to a crystal that really has none."], "caution": "Some of these results are doubtful; see the notes after them.", "structure": {"cell": {"a": 5.66, "c": 16.42}, "sites": [["Cd", "3a", 0, 0, 0], ["Ni", "3b", 0, 0, 0.5], ["Ni", "9d", 0.5, 0, 0.5], ["O", "6c", 0, 0, 0.2244], ["O", "18h", 0.1552, 0.8448, 0.1061]], "relaxed_in": "r²SCAN+U (U = 2.4 eV on Ni)", "starting_structure": "a calculated one, made by putting other elements into a structure from the Materials Project or the Crystallography Open Database and relaxing it with the learned potential PET-OMat"}, "values": {"electron_mass_mₑ": 1.4, "electron_masses_by_direction_mₑ": {"in the ab plane": 1.1, "along c": 2.3}, "electron_density_of_states_mass_mₑ": 2.1, "effective_density_of_conduction_states_at_300_K_per_cm3": 7.9e+19, "distance_to_the_next_conduction_band_of_its_spin_eV": 0.0, "hole_mass_mₑ": 1.2, "hole_masses_by_direction_mₑ": {"in the ab plane": 1.1, "along c": 1.2}, "hole_density_of_states_mass_mₑ": 2.4, "effective_density_of_valence_states_at_300_K_per_cm3": 9.3e+19, "distance_to_the_next_valence_band_of_its_spin_eV": 0.45}, "ground_state": {"method": "r²SCAN+U", "program": "dft", "energy_above_hull_meV_per_atom": 53, "magnetic_order": "antiferromagnetic"}, "notes_on_the_results": {"notes": ["The gap of these bands, 0.26 eV, is well under HSE06's, 1.39, but HSE06 can overstate the gaps of such compounds, so either may be the nearer.", "The real crystal may be a metal, without these band edges.", "The magnetic cell is twice as large as the crystal's primitive cell. That folds the bands, so the next band can be the same one, brought from another wavevector."]}, "run_times": {"this_property": ["r²SCAN+U single point with band energies, 6 runs (26 atoms, 160 k-points, spin-polarised): from 57 s (bands at 1 k-point) to 3.5 min (bands at 320 k-points) on 16 vCPUs (Intel Xeon), summing to 14 min.", "BoltzTraP2, band interpolation and Boltzmann transport (26 atoms, 14 bands, 564 irreducible k-points): 7 s on 4 vCPUs (AMD EPYC).", "Together these used 3.6 vCPU-hours."]}}